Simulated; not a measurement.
{"property": "adsorption energy", "adsorbate": "Al2Cl6", "adsorbate_name": "aluminium trichloride dimer", "adsorbate_formula": "Al2Cl6", "surface": "bare Cu(111)", "series": ["Adsorption of Al2Cl6 on the metals, nitrides and oxides that meet in selective deposition, changing the surface"], "definition": "The energy of the slab with one adsorbate, less those of the relaxed clean slab and the free adsorbate, so that a negative one means binding. It has no zero-point, thermal or spin–orbit term.", "method": "Plane-wave PAW DFT, with a dipole correction and Gaussian smearing of 0.2 eV, extrapolated to none. r²SCAN+rVV10 relaxed the slabs at a cutoff of 570 eV with a shifted 2×2 mesh, and their energies are single points with a shifted 4×4 mesh. rev-vdW-DF2 and vdW-DF2 each relaxed the lowest structure and its references again, with no search of its own (so a looser form may be lower in it) and with the slab scaled to its own lattice, at 510 eV (570 for vdW-DF2). The free adsorbate is in a box, at Γ with 0.01 eV of smearing. The DFT code's cutoffs are the middle of a smooth edge, and its single points have its search for lower electronic states. The slab's runs have no spin.", "slab": "The slab was cut from the bulk crystal, with 4 atomic layers. The lowest 2 are held at the bulk's places. Its cell has 64 Cu, and one adsorbate on one side, which is 1.14 per nm².", "search": "The learned potential PET-MAD with D3 and another learned potential proposed poses from 240 starts and 48 further moves. DFT took a few steps in 11 trials, and went on to relax 5. The search was for the whole molecule, and didn't look for its reactions, whose products may lie much lower. Starts were put in contact, so a barrier may lie between the gas and a structure here.", "known_errors": "Against 16 measured energies of NH₃ and small organic molecules on Cu, Ag, Au and Pt, r²SCAN+rVV10 failed our check. It missed them by 0.22 eV on average (31% of their mean), always binding too strongly, and changes between like cases by 0.22 eV (42%). The other methods' errors in the energies were 11% in rev-vdW-DF2, 34% in vdW-DF2 and 55% in RPBE (4 cases). None of those adsorbates had Al or Cl. Against the RPA on its own structures, on Cu, Ru, Mo and TiN, r²SCAN+rVV10 bound molecules more strongly by 0.42 eV on average (44%, in 38 cases), and atoms and radicals by 0.45 eV (12%, in 17). rev-vdW-DF2 did so by 21% and 13%. In 70 random cases, two searches that were at least as thorough as this one differed by over 0.05 eV in five (by up to 1.2 eV, or about 50%), and in a sixth only one of them found a minimum with the molecule whole. So a lower structure is missed in a few per cent or more. In 25 cases, 1.3 to 2 times the area moved the energy by 0.02 eV on average (1%), and 0.19 at most. On ten metallic faces two more held layers moved CO's and O's energies by 0.06 eV on average (2%), and by 0.13 at most.", "doubts": ["Some of these results are doubtful; see the notes after them."], "adsorption_energy_eV": {"r²SCAN+rVV10": -1.77, "rev-vdW-DF2": -1.37, "vdW-DF2": -0.77}, "agreement": "The 3 functionals agree on the sign. They span 1.00 eV, or 56% of r²SCAN+rVV10's value.", "lower_product_from_another_start": {"about": "So in r²SCAN+rVV10 the whole adsorbate is at best metastable. The barrier to this wasn't calculated and may be high, and other products may lie lower.", "binding": "It is split into Al2Cl5 (bonded to the surface's Cu) and Cl (bonded to the surface's Cu). Within the adsorbate 2 Al–Cl bonds opened.", "energy_from_the_same_zero_eV": {"r²SCAN+rVV10": -2.14, "rev-vdW-DF2": -1.56, "vdW-DF2": -0.32}}, "in_r²SCAN+rVV10": {"geometry": {"about": "A bond here is a distance within 0.4 Å of the sum of two covalent radii, or 0.3 Å with H.", "binding": "1 of its Al is bonded to 3 Cu of the surface; 3 of its Cl are each bonded to 1 Cu of the surface. Within the adsorbate 1 Al–Cl bond opened.", "bonds_to_the_surface": {"adsorbate Al (which had bonds to 4 Cl) to surface Cu": {"ang": [2.5, 2.56, 2.62], "bond_index_ICOBI": [0.29, 0.2, 0.24]}, "adsorbate Cl (which had bonds to 1 Al) to surface Cu": {"ang": [2.53, 2.56, 2.6], "bond_index_ICOBI": [0.1, 0.09, 0.1]}}, "height_of_its_lowest_Al_over_the_outermost_Cu_ang": 2.07, "its_most_changed_bonds_free_and_adsorbed_ang": {"Al–Cl": [[2.264, 5.509], [2.264, 2.077], [2.073, 2.205], [2.073, 2.175]]}, "largest_move_in_the_slab_but_for_H_ang": {"Cu": 0.13}, "shortest_distance_to_its_periodic_images_ang": 3.91}, "parts_of_the_energy_eV": {"straining_the_slab": 0.12, "straining_the_adsorbate": 2.84, "between_its_periodic_images_without_the_slab": -0.1, "joining_the_two_in_those_shapes": -4.63}, "rVV10's_term_within_the_whole_eV": -0.81, "bader_charges_e": {"net_on_the_adsorbate's_atoms": -0.27, "at_its_closest_bonds_before_and_after": {"adsorbate Al (which had bonds to 4 Cl)": [2.47, 2.04], "adsorbate Cl (which had bonds to 1 Al)": [-0.81, -0.78], "surface Cu": [-0.03, -0.24]}}, "dipole_of_the_free_adsorbate_debye": 0.0, "work_function_clean_and_covered_eV": [4.93, 5.48], "d_band_centre_of_the_clean_site_from_the_fermi_level_eV": {"Cu": -2.6}, "structure": {"about": "In Å, from the slab's nearest atom, with z along the outward normal.", "cell_ang": [[10.07, 0.0, 0.0], [-5.035, 8.721, 0.0], [0.0, 0.0, 27.0]], "adsorbate": ["Al 2.15 1.48 3.64", "Cl 0.70 2.63 2.54", "Cl 4.02 1.50 2.55", "Cl 1.43 -0.65 3.67", "Al -0.19 -1.33 2.11", "Cl -0.40 -3.37 2.83", "Cl -1.96 -0.15 2.69", "Cl 2.36 2.07 5.62"], "nearest_atoms_of_the_slab": ["Cu 0.00 0.00 0.00", "Cu 1.20 2.22 0.10", "Cu 3.75 2.20 0.10", "Cu -1.29 -2.16 -0.05", "Cu -2.54 0.02 0.17", "Cu 1.22 -2.12 0.04", "Cu -0.04 -4.32 0.09", "Cu 5.01 0.01 0.02", "Cu -0.05 4.42 0.01", "Cu -1.31 2.22 0.00", "Cu 2.48 0.02 0.03", "Cu 6.28 2.22 0.02", "Cu 2.48 4.40 0.01", "Cu -3.81 -2.15 0.02"]}}, "as_the_other_functionals_relaxed_it": {"rev-vdW-DF2": {"lattice_longer_by_percent": 1.3, "bond_from_its_Al_to_Cu_ang": 2.54}, "vdW-DF2": {"lattice_longer_by_percent": 5.4, "binding": "1 of its Al is bonded to 3 Cu of the surface; 1 of its Cl is bonded to 1 Cu of the surface. Within the adsorbate 1 Al–Cl bond opened.", "bond_from_its_Al_to_Cu_ang": 2.69}}, "orbital_levels_from_the_vacuum_eV": {"about": "An empty level within 1.2 eV of the vacuum is left out.", "r²SCAN+rVV10": {"free_adsorbate": {"highest_filled": -8.36, "lowest_empty": -1.45}}}, "notes_on_the_results": {"doubts": ["It counts as whole, but has 1 Al–Cl bond stretched by over 18%, and so has gone part of the way to a reaction."]}, "runs_below": "They are those on the slab with its adsorbate, and any that ran out of memory. The references' had like inputs, and are left out with their warnings. The first steps were stopped after six on purpose, which the DFT code can call a failure.", "run_times": ["relaxations with a learned potential, and not DFT (72 atoms): 26 s on one shared H100.", "search for poses with the learned potential PET-MAD-S 1.6.0 and D3 (72 atoms): 734 s on 16 vCPUs (Intel Xeon).", "r²SCAN+rVV10 first steps from several poses in the DFT code, 3 runs (72 atoms): 599 to 705 s each on 8 vCPUs (AMD EPYC).", "r²SCAN+rVV10 relaxation, 5 runs (72 atoms): 208 to 754 s each on 8 vCPUs (AMD EPYC, Intel Xeon).", "r²SCAN+rVV10 single point, 2 runs (72 atoms): 313 to 664 s each on 16 vCPUs (AMD EPYC).", "rev-vdW-DF2 relaxation, 2 runs (72 atoms): 321 to 401 s each on 8 vCPUs (AMD EPYC, Intel Xeon).", "rev-vdW-DF2 single point, 2 runs (72 atoms): 77 to 82 s each on 16 vCPUs (AMD EPYC).", "vdW-DF2 relaxation, 2 runs (72 atoms): 429 to 547 s each on 8 vCPUs (AMD EPYC).", "vdW-DF2 single point, 2 runs (72 atoms): 156 to 163 s each on 16 vCPUs (AMD EPYC)."]}